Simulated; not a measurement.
{"formula": "Gd3MnAlS7", "space_group": "P6_3", "property": "surface energy and band edges", "of": {"face": "(0 0 0 1)", "terminations": ["S, with 3 Gd at 1.32 Å beneath it as cut", "Al, with Mn at 0.65 Å and 3 S at 0.94 Å beneath it as cut"]}, "method": {"name": "r²SCAN on a slab", "program": "dft"}, "notes": ["The cut isn't flat, but goes round some atoms.", "The slab's two sides differ, so its energy and stress are their means, and any pair of numbers is in the order of the terminations.", "The slab is bare and stoichiometric. A learned potential (PET-OMat, with Tb for Gd) chose its cut.", "The remaining notes are on the crystal's structure and ground state.", "r²SCAN can choose the wrong magnetic order, or give one to a crystal that really has none."], "caution": "Some of these results are doubtful; see the notes after them.", "values": {"mean_surface_energy_J_per_m2": null, "ionisation_energy_eV": null, "electron_affinity_eV": null}, "structure": {"cell": {"a": 9.764, "c": 6.155}, "sites": [["Gd", "6c", 0.1512, 0.3791, 0], ["Mn", "2a", 0, 0, 0.3169], ["Al", "2b", "1/3", "2/3", 0.423], ["S", "2b", "1/3", "2/3", 0.7856], ["S", "6c", 0.1016, 0.2407, 0.582], ["S", "6c", 0.0941, 0.5732, 0.27]], "relaxed_in": "r²SCAN", "starting_structure": "a calculated one from the Materials Project", "slab": {"atoms": 144, "thickness_A": 18.5, "surface_cell": {"a": 9.76, "b": 16.91, "gamma": 90.0}}}, "ground_state": {"method": "r²SCAN", "program": "dft", "energy_above_hull_meV_per_atom": 2, "magnetic_order": "antiferromagnetic"}, "notes_on_the_results": {"notes": ["As cut, the slab has an electric field inside, from a polar cut or from charge that passes between its sides, and it wasn't relaxed. Another termination of this face needn't have one. Such a field tilts a slab's levels, and makes its energy depend on its thickness. So its figures are unreliable, and none is given as a value.", "The cut breaks 7.3 Gd–S (2.83 to 3.01 Å), 3.6 Mn–S (2.61 Å) and 2.4 Al–S (2.23 Å) bonds per nm², besides 3.6 Gd–Mn (3.42 Å) and 1.2 Mn–Mn (3.08 Å) contacts, for the two new faces together.", "The remaining notes are on the crystal's structure and ground state.", "Without a U, the gap in r²SCAN of a compound with moments on an open d shell can be several times too narrow."], "on_the_method": {"known_error": "None applies, since it gives no value."}}, "run_times": {"this_property": ["The learned potential PET-OMat, first guess at the structure, which DFT may not use (48 atoms): 14 s on 4 vCPUs (AMD EPYC).", "The learned potential PET-OMat, screening and relaxations of candidate slabs, 6 runs: from 10 s (at most 96 atoms) to 6.5 min (at most 96 atoms, 7 faces) on 16 vCPUs, summing to 20 min.", "r²SCAN relaxation in a fixed cell, 4 runs (spin-polarised, cell with vacuum): from 88 s (48 atoms, 6 k-points, 6 steps) to 7.5 min (144 atoms, 3 k-points, 6 steps) on 16 vCPUs (Intel Xeon), summing to 21 min.", "r²SCAN single point, 13 runs (spin-polarised): from 29 s (48 atoms, 4 k-points, cell with vacuum) to 17 min (240 atoms, 4 k-points, cell with vacuum) on 16 vCPUs (Intel Xeon), summing to 54 min.", "r²SCAN single point (240 atoms, 4 k-points, spin-polarised, cell with vacuum): 5.1 min on 32 vCPUs (AMD EPYC).", "r²SCAN single point with band energies, 3 runs (spin-polarised): from 40 s (48 atoms, 8 k-points, bands at 1 k-point) to 15 min (96 atoms, 12 k-points, bands at 17 k-points, cell with vacuum) on 16 vCPUs (Intel Xeon), summing to 31 min.", "HSE06 single point with band energies (48 atoms, 6 k-points, bands at 3 k-points, spin-polarised): 3.5 min on 32 vCPUs (Intel Xeon).", "HSE06 single point (96 atoms, 3 k-points, spin-polarised, cell with vacuum): 13 min on 32 vCPUs (Intel Xeon).", "HSE06 single point (48 atoms, 4 k-points, spin-polarised, cell with vacuum): 3.1 min on 16 vCPUs (Intel Xeon).", "r²SCAN single point, out of memory, 2 runs (240 atoms, 20 k-points, spin-polarised, cell with vacuum): 22 to 75 s each on 16 vCPUs (Intel Xeon).", "Together these used 46 vCPU-hours.", "These runs were for 5 cuts of its faces together."]}}